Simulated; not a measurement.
{"formula": "MgInAlO4", "space_group": "P4_122", "property": "Bader charges", "method": {"name": "r²SCAN, with Bader's analysis of the density", "program": "our DFT code", "known_error": "In our tests on over 100 crystals, our DFT code's and VASP's mean charges of an element differed by 0.01 e in the median, and by about 0.3 e at most, in perchlorates, where our DFT code's match a calculation with all the electrons."}, "notes": ["Sites are numbered by element in the order of the structure's list, and are given only where an element's atoms differ by 0.05 e or more.", "A Bader charge is not an oxidation state: in a salt it's usually smaller, and in an alloy it also counts how the atoms share the space.", "Our own script averages the atoms' charges, and gives any maximum of the density on a bond between two like atoms of a non-metal or metalloid to those atoms.", "The remaining notes are on the crystal's structure and ground state.", "The gap in r²SCAN is typically 20 to 30% too narrow, by our tests."], "values": {"mean_charges_e": {"Mg": 1.75, "In": 1.93, "Al": 2.56, "O": -1.56}, "charges_of_unlike_sites_e": {"O1": -1.6, "O2": -1.52}, "mean_basin_volumes_Å3": {"Mg": 4.5, "In": 11.0, "Al": 3.8, "O": 14.1}}, "structure": {"cell": {"a": 5.989, "c": 8.459}, "sites": [["Mg", "4a", 0, 0.2339, 0], ["In", "4b", 0.5, 0.2348, 0], ["Al", "4c", 0.249, 0.249, 0.375], ["O", "8d", 0.0095, 0.2423, 0.2461], ["O", "8d", 0.244, 0.4964, 0.0063]], "relaxed_in": "r²SCAN", "starting_structure": "a calculated one from the Open Quantum Materials Database"}, "ground_state": {"method": "r²SCAN", "program": "our DFT code", "energy_above_hull_meV_per_atom": 77, "magnetic_order": "none"}, "run_times": {"this_property": ["Our DFT code, r²SCAN single point with Bader charges (28 atoms, 150 k-points): 63 s on 4 vCPUs (Intel Xeon)."]}}